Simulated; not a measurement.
{"formula": "LiPbP3O9", "space_group": "P-1", "property": "Bader charges", "method": {"name": "r²SCAN, with Bader's analysis of the density", "program": "our DFT code", "known_error": "In our tests on over 100 crystals, our DFT code's and VASP's mean charges of an element differed by 0.01 e in the median, and by about 0.3 e at most, in perchlorates, where our DFT code's match a calculation with all the electrons."}, "notes": ["Sites are numbered by element in the order of the structure's list, and are given only where an element's atoms differ by 0.05 e or more.", "A Bader charge is not an oxidation state: in a salt it's usually smaller, and in an alloy it also counts how the atoms share the space.", "Our own script averages the atoms' charges, and gives any maximum of the density on a bond between two like atoms of a non-metal or metalloid to those atoms.", "The values leave out spin–orbit coupling.", "The remaining notes are on the crystal's structure and ground state.", "The gap in r²SCAN is typically 20 to 30% too narrow, by our tests.", "With spin–orbit coupling a gap in r²SCAN is usually too narrow, so it needn't be nearer the real one than the gap without."], "values": {"mean_charges_e": {"Li": 0.92, "Pb": 1.59, "P": 3.87, "O": -1.57}, "charges_of_unlike_sites_e": {"O1": -1.55, "O2": -1.56, "O3": -1.6, "O4": -1.61, "O5": -1.55, "O6": -1.56, "O7": -1.54, "O8": -1.54, "O9": -1.6}, "mean_basin_volumes_Å3": {"Li": 3.4, "Pb": 20.5, "P": 2.9, "O": 16.2}}, "structure": {"cell": {"a": 6.793, "b": 7.267, "c": 7.432, "alpha": 83.64, "beta": 79.53, "gamma": 82.07}, "sites": [["Li", "2i", 0.04, 0.1739, 0.1724], ["Pb", "2i", 0.4754, 0.7699, 0.8476], ["P", "2i", 0.0857, 0.6132, 0.2163], ["P", "2i", 0.2664, 0.842, 0.4395], ["P", "2i", 0.3489, 0.2808, 0.7719], ["O", "2i", 0.1262, 0.7464, 0.0491], ["O", "2i", 0.1415, 0.4098, 0.2027], ["O", "2i", 0.1494, 0.3517, 0.6924], ["O", "2i", 0.18, 0.6675, 0.3829], ["O", "2i", 0.2047, 0.8498, 0.6417], ["O", "2i", 0.233, 0.0095, 0.3103], ["O", "2i", 0.3243, 0.1138, 0.908], ["O", "2i", 0.4332, 0.4334, 0.8417], ["O", "2i", 0.4922, 0.2255, 0.5839]], "relaxed_in": "r²SCAN", "starting_structure": "a measured one from the Crystallography Open Database"}, "ground_state": {"method": "r²SCAN", "program": "our DFT code", "energy_above_hull_meV_per_atom": 1, "magnetic_order": "none"}, "run_times": {"this_property": ["Our DFT code, r²SCAN single point with Bader charges (28 atoms, 120 k-points): 31 s on 16 vCPUs (AMD EPYC)."]}}